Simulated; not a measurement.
{"formula": "MoS2", "space_group": "P6_3/mmc", "property": "point defect", "of": {"defect": "F on S's site"}, "method": {"name": "DD-RSH-CAM supercell at one k-point, with the atoms relaxed from where r²SCAN+rVV10 left them after a search in PBEsol, and corrected for its size, with r²SCAN+rVV10's changes of energy in a larger supercell of 114 atoms", "program": "VASP 6.6.1, with our DFT code for the band gap and the permittivities, and pydefect 0.10.1 for the correction", "known_error": "Seventeen donors' levels were 0.19 eV from measured ones on average, but the six deeper than 0.1 eV were 0.4 off and the worst 1.7; those tests had no larger supercell and no relaxation in the hybrid."}, "notes": ["Charges from +1 to −1 were calculated, in a supercell of 54 atoms whose images lie 9.5 Å apart. There, at one mean-value k-point, away from Γ, VASP relaxed nine defect structures with PBEsol, and then, with r²SCAN+rVV10, the best at each charge that the defect held. A relaxation stops, often at its first step in the second functional, once it is predicted to gain under 4 meV more in the first or 8 meV in the second, and that gain is counted. One that runs out of steps may have up to 50 meV left. The size correction (after Kumagai and Oba) uses a static permittivity of 5.6 to 14.8 by axis.", "Only the nearest neighbours are listed, so longer bonds may be left out."], "caution": "Some of these results are doubtful; see the notes after them.", "values": {"host_band_gap_eV": 1.39, "stable_charges": [1, 0, -1], "transition_levels": [{"charges": "+1/0", "above_valence_band_eV": 0.48, "below_conduction_band_eV": 0.91}, {"charges": "0/-1", "above_valence_band_eV": 1.38, "below_conduction_band_eV": 0.01}], "capture_of_a_carrier": {"charge_before": 1, "captures": "electron", "zero_phonon_line_eV": 0.91, "relaxation_energy_eV": 0.36, "mean_phonon_energy_meV": 20, "huang_rhys_factor": 17.7, "classical_barrier_to_nonradiative_capture_eV": 0.21, "emission_peak_if_radiative_eV": 0.55, "emission_width_at_300_K_eV": 0.33}}, "structure": {"cell": {"a": 3.176, "c": 12.514}, "sites": [["Mo", "2b", 0, 0, 0.25], ["S", "4f", "1/3", "2/3", 0.1258]], "relaxed_in": "r²SCAN+rVV10", "starting_structure": "a calculated one from the Materials Project"}, "ground_state": {"method": "r²SCAN+rVV10", "program": "our DFT code", "energy_above_hull_meV_per_atom": 5, "magnetic_order": "none"}, "notes_on_the_results": {"notes": ["The perfect crystal gains by a distortion that a defect or a carrier set off in another calculation, so it is probably unstable at 0 K, and these numbers are for the undistorted form.", "VASP then relaxed the perfect cell and three of the defect's structures in DD-RSH-CAM, on the same lattice but without dispersion forces. The perfect cell's atoms moved by up to 0.02 Å, which gained 0.23 eV, and the defect's structures were given the same moves beforehand. The valence-band top is the perfect cell's highest level, moved by r²SCAN's step from its k-point to the true top. The gap of 1.39 eV is DD-RSH-CAM's by our DFT code on r²SCAN's structure, less the 0.08 eV by which relaxing narrowed it at the cell's k-point. DD-RSH-CAM's share of exact exchange falls from 100% at short range to 8% at long range, which is the inverse of the crystal's electronic permittivity, and is half way between at 0.3 Å. Where a band edge is made of d levels whose shell isn't full, DD-RSH-CAM's gap can be far too wide: by 1 to 3 eV in the monoxides from MnO to NiO (Liu et al., 2020, J. Phys.: Condens. Matter 32, 015502). In our tests it is 0.7 eV too wide in TiO₂, whose shell is empty, and in LiCoO₂, whose cobalt has no moment, it is 6.5 eV where HSE06 gives 4.2.", "With r²SCAN+rVV10, VASP also relaxed the states that are stable or nearly so in a larger supercell, of 114 atoms whose images lie 13.8 Å apart, and corrected them likewise. That changed their energies by −0.10 eV at +1, +0.03 eV at 0 and −0.02 eV at −1. DD-RSH-CAM wasn't run in that cell, and its energies at those charges are given the same changes. A still larger cell might move a level by up to as much again, either way.", "As the Fermi level rises through the gap, the defect's charge goes from +1 to 0, then −1. (+1/0) lies 0.48 eV above the valence-band top and 0.91 eV below the conduction-band bottom. (0/−1) lies 1.38 eV above the valence-band top and 0.01 eV below the conduction-band bottom.", "Counting from the valence-band top, the study from r²SCAN+rVV10's energies, in HSE06's gap of 1.4 eV, has (+1/0) at 0.71 eV; (0/−1) at 1.34 eV. That puts (+1/0) 0.73 eV and (0/−1) 0.10 eV below HSE06's conduction-band bottom.", "At a charge of +1, it has 3 Mo at 2.20 Å, where S had 3 Mo at 2.39 Å, and lies 0.3 Å off the site. At a charge of 0, with one unpaired electron and 76% of the atoms' spin on one Mo, it has 2 Mo at 2.13 Å, where S had 3 Mo at 2.39 Å, and lies 0.4 Å off the site. At a charge of −1, it has 2 Mo at 2.14 Å, where S had 3 Mo at 2.39 Å, and lies 0.5 Å off the site.", "The defect's own relaxation in DD-RSH-CAM gained 0.00 eV at +1, 0.01 eV at 0 and 0.01 eV at −1.", "At a charge of +1 the defect can capture an electron from the conduction-band bottom, which frees 0.91 eV. The atoms then move, by 2.6 amu^½ Å in mass-weighted distance, and give 0.36 eV to phonons, so the emission peaks at 0.55 eV. By the forces that set off that motion, the phonons' mean energy is 20 meV, and so the Huang–Rhys factor is 18. That makes the band 0.20 eV wide at half its height in the cold, and 0.33 eV at 300 K. The two states' parabolas cross 0.21 eV up, which is the classical barrier to capture without light. Any error in DD-RSH-CAM's gap passes into these energies. Stiff modes rule the phonons' mean energy, so the Huang–Rhys factor is a lower bound. This hybrid's light wasn't checked against measurement.", "The level (0/−1) lies so near the conduction-band bottom that the charge −1 may not be stable.", "The remaining notes are on the crystal's structure and ground state.", "The crystal lies 5 meV per atom above another structure of this formula, a measured one (COD 1531960) in space group P6_3/mmc too but with its atoms arranged differently.", "At its size, the gap in r²SCAN+rVV10 is typically 20 to 40% too narrow, by our tests, and can be under half the real one."]}, "run_times": {"this_property": ["Our DFT code, r²SCAN DFPT permittivity and Born charges with their ground state (6 atoms, 243 k-points, 243-point k-mesh for the density and further k-points of its own for the field's response): 10 s on 4 vCPUs (AMD EPYC 9R45).", "Our DFT code, RPA@r²SCAN dielectric matrix at one q-point with its ground state (6 atoms, 9 k-points, 981 empty bands, 150 eV screening cutoff): 7 s on 16 vCPUs (AMD EPYC).", "Our DFT code, DD-RSH-CAM single point (6 atoms, 243 k-points): 14 s on 16 vCPUs (AMD EPYC).", "Our DFT code, DD-RSH-CAM's screened stand-in single point with band energies (6 atoms, 243 k-points, bands at 3 k-points): 37 s on 16 vCPUs (AMD EPYC).", "Our DFT code, r²SCAN single point, 2 runs (6 atoms): 3 s (98 k-points) and 3 s (432 k-points) on 4 vCPUs.", "Our DFT code, r²SCAN single point with band energies, 4 runs (6 atoms): from 3 s (98 k-points, bands at 6 k-points) to 6 s (243 k-points, bands at 4 k-points) on 4 vCPUs, summing to 18 s.", "Our DFT code, HSE06 single point with band energies (6 atoms, 243 k-points, bands at 3 k-points): 27 s on 16 vCPUs (AMD EPYC).", "Our DFT code, r²SCAN DFPT Γ-point phonons, permittivity and Born charges with their ground state (6 atoms, 243 k-points, 243-point k-mesh for the density and further k-points of its own for the field's response): 13 s on 16 vCPUs (AMD EPYC).", "pydefect, finite-size charge corrections, 13 runs: 2 to 3 s each on 4 vCPUs, summing to 36 s.", "Its runs, timed or not, include those on the perfect crystal, and the semilocal search for the defect's structures."]}}